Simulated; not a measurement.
{"fragment": "CCCO", "formula": "C3O", "face": "Ru(10-15)", "about": "Part of a network of reactions for the thermal atomic layer deposition of Ru on itself. The slab was cut from the crystal at rev-vdW-DF2's lattice (a = 2.711, c = 4.276 Å), and is 7.2 Å thick, with its lowest 50% of atoms held. It has narrow (0001) terraces, between steps of both close-packed sorts. In rev-vdW-DF2's tests of this slab with Cl, CO and an adatom, a finer k-mesh than the energies' moved an energy of adsorption by up to 0.01 eV (0.6%), a wider cell (where the site was the same) by 0.01 eV (0.6%), and more held layers by 0.13 eV (7.0%), where the percentages are of those energies' mean size.", "method": "Plane-wave PAW DFT. rev-vdW-DF2 made the structures and vibrations, from starts that learned potentials proposed, and r²SCAN+rVV10, optB88-vdW and RPBE are single points on those structures. optB88-vdW is close kin to rev-vdW-DF2, so their agreement shows little, and RPBE has no dispersion, so it binds large fragments too weakly. A star marks what is adsorbed. Each fragment is alone in its cell on a clean face, where a film that grows is crowded and rough. Energies are electronic, with no zero-point energy unless they say so. The slab is Ru80, with its lowest 40 atoms held, in a cell of 1.35 nm² by 25 Å, with a dipole correction. Its k-mesh is 2×2 shifted for structures and 3×3 for energies, which are extrapolated from a Gaussian smearing of 0.2 eV. Each energy had a search for lower electronic states. rev-vdW-DF2's also tested for a magnet, and the other methods have spin only where it found one. Free molecules and solids were relaxed in rev-vdW-DF2 too, in cells and meshes of their own, and each method has one cutoff for them and the slab. Atoms count as bonded within 1.22 times the sum of their covalent radii plus 0.1 Å, and hollows of different stacking aren't told apart. Wavenumbers are with the slab held still, so by the reduced mass the stretch of a bond to one of its atoms is too low, by up to about half where that atom is much the lighter.", "search": "The learned potential PET-MAD relaxed 112 starts, which were made by docking it at random sites. It then tried 64 changes to the lowest. Another learned potential relaxed 144 more starts. DFT relaxed 5 of the proposed structures.", "known_errors": ["Against 9 binding energies of H, O and small molecules on Ru, Rh and Ir, derived from measurements, the mean absolute error was 0.33 eV (29% of the mean size) in rev-vdW-DF2, 0.49 (43%) in r²SCAN+rVV10, 0.33 (29%) in optB88-vdW and 0.29 (25%) in RPBE. In rev-vdW-DF2, all of them were too strong. RPBE's error is mostly that of NH₃ and two alkanes, which it binds too weakly or not at all. In rev-vdW-DF2, 7 differences between them of over 0.2 eV (0.61 on average) were 25% off, and 100% had the right sign. So rev-vdW-DF2 missed our pass mark (0.2 eV and 25%, with differences under 50% off and 85% right in sign). Trends between faces are barely tested. No measured case had a halogen, a precursor or a large ligand, or was on Mo or a compound.", "No measured case had B, Si, P, a bare cluster or a C–C scission, and the error in an energy of formation grows with each atom.", "A random 75 early fragments were searched again, about three times as hard and from another seed. In rev-vdW-DF2 that found a state over 0.1 eV lower (3% of a mean formation energy) in 6 of them, by at most 0.8 eV. The larger ones among them had had about 50 to 65 starts on PET-MAD, where later ones have 112."], "first_starts_that_became_something_else_on_PET-MAD": {"[C]1[C]2[O][C]12*": 1}, "formation_energy_eV": {"reaction": "3 CH4(g) + H2O(g) → CCCO* + 7 H2(g)", "rev-vdW-DF2": 3.52, "r²SCAN+rVV10": 3.98, "optB88-vdW": 3.57, "RPBE": 4.57, "range": "1.05 eV, 27% of their mean size (0.46 eV without RPBE)", "signs": "agree"}, "in_rev-vdW-DF2": {"bonded": "C to 3 Ru; C to 2 Ru; C to 1 Ru", "bonds_to_the_slab_Å": {"C1–Ru(s)": [2.0, 2.05, 2.07], "C2–Ru(s)": [2.1, 2.23], "C3–Ru(s)": [2.09]}, "own_bonds_Å": {"C1–C2": 1.42, "C2–C3": 1.41, "C3–O4": 1.2}, "bader_charge_e": -0.9, "bader_charges_e": {"C1": -0.47, "C2": -0.23, "C3": 0.84, "O4": -1.04}, "work_function_eV": {"clean": 4.87, "with_it": 5.26}, "d_band_centre_of_the_bonded_atoms_when_clean_eV": -1.45, "largest_move_of_a_slab_atom_Å": 0.13, "wavenumbers_cm-1": "63 145 259 307 350 391 439 456 595 831 1209 1812", "poses_and_their_eV_above_it_on_the_structures_mesh": [["C to 3 Ru; C to 2 Ru; C to 1 Ru", 0.0], ["C to 3 Ru; C to 2 Ru", 0.1], ["C to 3 Ru (×2); C to 2 Ru; O to 2 Ru", 0.19], ["C to 3 Ru (×2); C to 1 Ru", 0.45]], "structure_Å": "C1 0.00 0.00 -0.06; C2 1.15 0.15 0.76; C3 1.76 -0.71 1.70; O4 1.84 -1.11 2.83; Ru(s) 0.52 -1.40 -1.50; Ru(s) 0.20 1.43 -1.51; Ru(s) -1.90 -0.23 -0.63; Ru(s) 2.82 -1.08 -0.05; Ru(s) 2.44 1.57 -0.09"}, "run_times": ["a search for a fragment's poses with the learned potential PET-MAD (84 atoms): 375 s on 16 vCPUs (Intel Xeon).", "relaxations with a learned potential, and not DFT (84 atoms): 20 s on one shared H100.", "rev-vdW-DF2 relaxation of a slab, 6 runs (80 to 84 atoms): 45 to 743 s each on 16 vCPUs (AMD EPYC, Intel Xeon).", "rev-vdW-DF2 single point on a slab, with a search for lower electronic states, 4 runs (80 to 84 atoms): 31 to 499 s each on 16 vCPUs (AMD EPYC).", "r²SCAN+rVV10 single point on a slab, with a search for lower electronic states, 2 runs (80 to 84 atoms): 170 to 223 s each on 16 vCPUs (AMD EPYC).", "optB88-vdW single point on a slab, with a search for lower electronic states, 2 runs (80 to 84 atoms): 45 to 74 s each on 16 vCPUs (AMD EPYC).", "RPBE single point on a slab, with a search for lower electronic states, 2 runs (80 to 84 atoms): 39 to 54 s each on 16 vCPUs (AMD EPYC).", "rev-vdW-DF2 force constants of an adsorbate by finite differences in the DFT code (84 atoms): 691 s on 16 vCPUs (AMD EPYC)."]}